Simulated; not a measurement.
{"formula": "InAl3As4", "space_group": "P-43m", "property": "a dopant's or impurity's charge states, levels and formation energy", "of": {"defect": "Fe on In's site"}, "series": ["Guests on In's site in InAl3As4 (P-43m)", "Fe on In's site in different crystals"], "results": {"r²SCAN": {"method": {"name": "r²SCAN supercell at one k-point, searched from several starting structures in PBEsol, corrected for its size, and set against HSE06's band edges, with the energies of the states that are stable or nearly so from a larger supercell of 96 atoms", "program": "VASP 6.6.1 for the supercells and the alignment of the band edges, and our DFT code for the host's permittivities, gap in HSE06 and competing phases, with our own scripts for the search, the relaxations and the size correction", "known_error": "As it's run here, against 45 measured levels of 3d metals on a site (19 in Si or Ge), this method was 0.21 eV off on average, or 17% of the gap (101% at worst), and mostly too high, where guessing mid-gap is 24% off. Any that it didn't find in the gap (8) count as at its edge. That missed our pass mark, since it often mistook the change from one guest to another. As it's run here, 30 levels of 3d metals were 0.19 eV from measured ones on average, or 22% of their mean depth, and mostly too high. Any that it didn't find in the gap (1) count as at its edge. The tests of the method as it's run here weren't blind: the calculation, and our rules for which values count, were refined after results on those cases had been seen, though nothing was fitted to them. With earlier builds and no larger supercell, a blind test passed our mark on 28 levels of Ti to Cu, nearly all in tetrahedral semiconductors, whose depths were 0.18 eV from measured ones on average (21% of the mean depth), though both in gaps of over 3.5 eV were 0.8 eV too high. Formation energies were checked only for 8 interstitial 3d metals in Si, and were 0.43 eV (16%) from measured ones on average, and mostly too low.", "formation_energies": "They are VASP's, all lowered by 0.02 eV, which is our DFT code's difference from it on single points at a charge of 0, each with its own elements. That is because VASP's PAW files here are lighter."}, "values": {"host_band_gap_in_HSE06_eV": 2.15, "stable_charges": [0, -1], "transition_levels": [{"charges": "0/-1", "above_valence_band_eV": 1.11, "below_conduction_band_eV": 1.04}], "formation_energy_with_fermi_level_at_valence_band_top_eV": {"+1": 1.11, "0": 0.94, "-1": 2.05, "-2": 4.32}, "formation_energy_with_fermi_level_in_mid_gap_eV": 0.94, "growth_for_these_energies": {"favours_the_defect": "most", "chemical_potentials_from_elements_at_0_K_eV": {"Fe": 0.0, "In": -0.56}, "in_equilibrium_with": ["the phases into which the crystal would decompose, in its place", "solid FeAs from the Materials Project", "solid InAs from the Materials Project"]}, "unpaired_electrons": {"0": 5, "-1": 4}, "capture_of_a_carrier": {"charge_before": -1, "captures": "hole", "zero_phonon_line_eV": 1.11, "relaxation_energy_eV": 0.08, "mean_phonon_energy_meV": null, "huang_rhys_factor": null, "classical_barrier_to_nonradiative_capture_eV": null, "emission_peak_if_radiative_eV": 1.03, "emission_width_at_300_K_eV": 0.16}}, "bader_charges": {"method": "Bader's partition of r²SCAN's density in our DFT code, on VASP's structures and spins, in units of e. They are usually much smaller than formal charges.", "by_the_cell's_charge": {"0": {"guest": 0.87, "atom_that_it_replaces": 0.83, "nearest_neighbours": [{"element": "As", "count": 4, "mean_charge": -1.77, "in_the_perfect_crystal": -1.78}]}, "−1": {"guest": 0.76, "atom_that_it_replaces": 0.83, "nearest_neighbours": [{"element": "As", "count": 4, "mean_charge": -1.88, "in_the_perfect_crystal": -1.78}]}}}, "second_code": {"method": "Our DFT code repeated the stable states in r²SCAN as single points on VASP's structures and spins, with its own PAW files and its own energies of the elements. It then searched each for a lower electronic state, with the spin free and the atoms held. The structures, the band edges, any change in a larger supercell and any hydrogen-like estimate are taken from the first calculation, so those aren't checked.", "levels_above_valence_band": {"(0/−1)": {"VASP_eV": 1.11, "dft_eV": 1.11, "difference_as_percent_of_the_gap": 0.0}}, "formation_energy_from_the_elements_in_mid_gap": {"VASP_eV": 1.52, "dft_eV": 1.5, "difference_as_percent": -1.1}, "search_by_charge": {"0": "It found no state more than 0.05 eV lower.", "−1": "It found no state more than 0.05 eV lower."}}}, "HSE06": {"method": {"name": "HSE06 supercell at one k-point, with the atoms relaxed from where r²SCAN left them after a search in PBEsol, and corrected for its size, with r²SCAN's changes of energy in a larger supercell of 96 atoms", "program": "Our DFT code, after the semilocal runs in VASP 6.6.1, with our own scripts for the search, the relaxations and the size correction", "known_error": "As it's run here, against 45 measured levels of 3d metals on a site (19 in Si or Ge), this method was 0.18 eV off on average, or 16% of the gap (101% at worst), where guessing mid-gap is 24% off. Any that it didn't find in the gap (7) count as at its edge. That missed our pass mark, since it often mistook the change from one guest to another. As it's run here, 30 levels of 3d metals were 0.18 eV from measured ones on average, or 21% of their mean depth. Any that it didn't find in the gap (5) count as at its edge. The tests of the method as it's run here weren't blind: the calculation, and our rules for which values count, were refined after results on those cases had been seen, though nothing was fitted to them."}, "values": {"host_band_gap_eV": 2.15, "stable_charges": [0, -1], "transition_levels": [{"charges": "0/-1", "above_valence_band_eV": 0.69, "below_conduction_band_eV": 1.46}], "capture_of_a_carrier": {"charge_before": 0, "captures": "electron", "zero_phonon_line_eV": 1.46, "relaxation_energy_eV": 0.13, "mean_phonon_energy_meV": 38, "huang_rhys_factor": 3.4, "classical_barrier_to_nonradiative_capture_eV": 3.44, "emission_peak_if_radiative_eV": 1.33, "emission_width_at_300_K_eV": 0.21}}}, "DD-RSH-CAM": {"method": {"name": "DD-RSH-CAM supercell at one k-point, with the atoms relaxed from where r²SCAN left them after a search in PBEsol, and corrected for its size, with r²SCAN's changes of energy in a larger supercell of 96 atoms", "program": "Our DFT code, after the semilocal runs in VASP 6.6.1, with our own scripts for the search, the relaxations and the size correction", "known_error": "As it's run here, against 42 measured levels of 3d metals on a site (19 in Si or Ge), this method was 0.23 eV off on average, or 19% of the gap (89% at worst), where guessing mid-gap is 24% off. Any that it didn't find in the gap (7) count as at its edge. That missed our pass mark, since it often mistook the change from one guest to another. It gave no value for 3 more. As it's run here, 27 levels of 3d metals were 0.44 eV from measured ones on average, or 51% of their mean depth. We count that as a miss. Any that it didn't find in the gap (7) count as at its edge. It gave no value for 3 more, which may be the harder ones. The tests of the method as it's run here weren't blind: the calculation, and our rules for which values count, were refined after results on those cases had been seen, though nothing was fitted to them."}, "values": {"host_band_gap_eV": 2.26, "stable_charges": [0, -1], "transition_levels": [{"charges": "0/-1", "above_valence_band_eV": 0.71, "below_conduction_band_eV": 1.54}], "capture_of_a_carrier": {"charge_before": 0, "captures": "electron", "zero_phonon_line_eV": 1.54, "relaxation_energy_eV": 0.14, "mean_phonon_energy_meV": 39, "huang_rhys_factor": 3.5, "classical_barrier_to_nonradiative_capture_eV": 3.6, "emission_peak_if_radiative_eV": 1.41, "emission_width_at_300_K_eV": 0.22}}}}, "formation_energy_from_the_elements_in_mid_gap": {"about": "The guest comes from its element at 0 K, and any atom that it replaces returns to its own, so no compound limits their chemical potentials. The Fermi level is in the middle of HSE06's gap, and each method has its own lowest charge there. The elements have r²SCAN's structures and magnetic orders in each method, but for weak moments and moves worth under 0.05 eV, and any change that r²SCAN found in a larger supercell is added in each. Unless it's noted otherwise, the r²SCAN and rev-vdW-DF2 values are VASP's, shifted by our DFT code's difference from it on single points in r²SCAN. The HSE06 value comes from the same code and supercells as its levels, with no dispersion forces. The rev-vdW-DF2 value comes from single points in VASP on r²SCAN's structures and spins, at each charge within 0.5 eV of the lowest in r²SCAN. HSE06's and rev-vdW-DF2's formation energies haven't been checked against measurements. The charge in mid-gap is 0 in r²SCAN, −1 in HSE06, 0 in rev-vdW-DF2. HSE06's value rests on elemental Fe, and a hybrid is poorly suited to a magnetic metal.", "r²SCAN": {"program": "VASP, shifted towards our DFT code", "charge": 0, "energy_eV": 1.5}, "HSE06": {"program": "our DFT code", "charge": -1, "energy_eV": 0.7, "by_charge_with_fermi_level_at_valence_band_top_eV": {"0": 1.08, "−1": 1.77}}, "rev-vdW-DF2": {"program": "VASP, shifted towards our DFT code", "charge": 0, "energy_eV": 1.56}, "agreement": {"on_the_sign": "they agree", "spread_eV": 0.86, "spread_as_percent_of_the_mean_size": 69}}, "explaining_quantities": {"about": "These are for the first supercell, and the charges that came out stable, except those whose energy is only an estimate. Each functional relaxes from the last one's structure, and stops once it's predicted to gain under 8 meV more (16 in r²SCAN, after its first step), so distances may be a few hundredths of an Å off its own minimum, or still the last one's. One k-point can split bonds that should be equal, by as much as 6% for a soft centre in a narrow gap, and so a splitting of that size doesn't show a real distortion. A guest's move off its site may be false too. Orbitals are Kohn–Sham ones at the supercell's one k-point, which misses the band edges, and count from that functional's own valence-band top with no correction for the cell's charge, so they aren't transition levels. The nearest atoms needn't all be bonded.", "host_band_edges_on_r²SCAN's_structure_with_the_mean_potentials_aligned": {"r²SCAN": {"valence_band_top_eV": 0.0, "conduction_band_bottom_eV": 1.87}, "HSE06": {"valence_band_top_eV": -0.21, "conduction_band_bottom_eV": 1.94}}, "host_static_permittivity_in_r²SCAN_principal_values": [11.2, 11.2, 11.2], "r²SCAN": {"moments_and_shares": "within VASP's atomic spheres", "nearest_atoms_of_the_replaced_atom_Å": {"As": [2.61, 2.61, 2.61, 2.61]}, "by_charge": {"0": {"nearest_atoms_Å": {"As": [2.45, 2.45, 2.45, 2.45]}, "guest_off_its_site_Å": 0.01, "largest_move_of_a_host_atom_Å": 0.16, "the_cell's_moment_μB": 5, "moment_on_the_guest_μB": 3.64, "highest_filled_orbital": {"eV": -0.27, "percent_on_the_guest": 14}, "lowest_empty_orbital": {"eV": 1.0, "percent_on_the_guest": 92}}, "-1": {"nearest_atoms_Å": {"As": [2.45, 2.45, 2.45, 2.45]}, "guest_off_its_site_Å": 0.0, "largest_move_of_a_host_atom_Å": 0.16, "the_cell's_moment_μB": 4, "moment_on_the_guest_μB": 3.33, "highest_filled_orbital": {"eV": 0.81, "percent_on_the_guest": 92}, "lowest_empty_orbital": {"percent_on_the_guest": 92}}}}, "HSE06": {"moments_and_shares": "Hirshfeld's and Voronoi's, in our DFT code", "nearest_atoms_of_the_replaced_atom_Å": {"As": [2.6, 2.6, 2.6, 2.6]}, "by_charge": {"0": {"nearest_atoms_Å": {"As": [2.46, 2.46, 2.46, 2.46]}, "guest_off_its_site_Å": 0.01, "largest_move_of_a_host_atom_Å": 0.15, "the_cell's_moment_μB": 5, "moment_on_the_guest_μB": 3.91, "highest_filled_orbital": {"eV": -0.4, "percent_on_the_guest": 5}, "lowest_empty_orbital": {"eV": 1.57, "percent_on_the_guest": 57}}, "-1": {"nearest_atoms_Å": {"As": [2.48, 2.48, 2.48, 2.48]}, "guest_off_its_site_Å": 0.0, "largest_move_of_a_host_atom_Å": 0.12, "the_cell's_moment_μB": 4, "moment_on_the_guest_μB": 3.57, "highest_filled_orbital": {"eV": -0.16, "percent_on_the_guest": 11}, "lowest_empty_orbital": {"eV": 2.59, "percent_on_the_guest": 9}}}}, "DD-RSH-CAM": {"moments_and_shares": "Hirshfeld's and Voronoi's, in our DFT code", "nearest_atoms_of_the_replaced_atom_Å": {"As": [2.61, 2.61, 2.61, 2.61]}, "by_charge": {"0": {"nearest_atoms_Å": {"As": [2.49, 2.49, 2.49, 2.49]}, "guest_off_its_site_Å": 0.0, "largest_move_of_a_host_atom_Å": 0.12, "the_cell's_moment_μB": 5, "moment_on_the_guest_μB": 4.31, "highest_filled_orbital": {"eV": -0.45, "percent_on_the_guest": 2}, "lowest_empty_orbital": {"eV": 2.14, "percent_on_the_guest": 54}}, "-1": {"nearest_atoms_Å": {"As": [2.52, 2.52, 2.53, 2.52]}, "guest_off_its_site_Å": 0.0, "largest_move_of_a_host_atom_Å": 0.08, "the_cell's_moment_μB": 4, "moment_on_the_guest_μB": 3.78, "highest_filled_orbital": {"eV": -0.22, "percent_on_the_guest": 8}, "lowest_empty_orbital": {"eV": 2.7, "percent_on_the_guest": 2}}}}}, "structure": {"host": {"relaxed_in": "r²SCAN", "relaxed_by": "our DFT code", "cell": {"a": 5.781}, "sites": [["In", "1a", 0, 0, 0], ["Al", "3c", 0, 0.5, 0.5], ["As", "4e", 0.2605, 0.2605, 0.2605]], "starting_structure": "an ordered model of a disordered alloy, made by putting other elements into a structure from the Materials Project or the Crystallography Open Database and relaxing it with the learned potential PET-OMat"}, "defect_in_r²SCAN": {"supercell_vectors_Å": [[-5.781, -5.781, 5.781], [-5.781, 5.781, 5.781], [-5.781, 0.0, -11.561]], "the_16_nearest_atoms_from_the_guest_by_charge_Å": {"0": [["As", -1.42, -1.41, 1.41], ["As", 1.41, 1.42, 1.41], ["As", 1.42, -1.41, -1.42], ["As", -1.41, 1.42, -1.41], ["Al", 0.01, -2.86, 2.86], ["Al", -0.01, 2.86, 2.86], ["Al", -0.01, -2.86, -2.86], ["Al", -2.86, -2.86, -0.01], ["Al", 2.86, -2.86, 0.0], ["Al", 0.01, 2.86, -2.87], ["Al", -2.87, 2.87, 0.01], ["Al", 2.87, 0.0, 2.86], ["Al", -2.87, 0.0, -2.86], ["Al", 2.87, 2.86, -0.01], ["Al", -2.87, 0.01, 2.87], ["Al", 2.87, 0.01, -2.88]], "-1": [["As", 1.41, 1.43, 1.41], ["As", -1.41, -1.43, 1.41], ["As", -1.41, 1.43, -1.41], ["As", 1.41, -1.43, -1.41], ["Al", 2.85, 0.02, 2.85], ["Al", -2.85, 0.02, -2.85], ["Al", -2.85, -0.02, 2.85], ["Al", 2.85, -0.02, -2.85], ["Al", 0.01, 2.86, 2.85], ["Al", -0.01, 2.86, -2.86], ["Al", -2.86, 2.86, -0.01], ["Al", 2.86, 2.86, 0.01], ["Al", -0.02, -2.87, 2.86], ["Al", 0.02, -2.87, -2.86], ["Al", -2.86, -2.87, 0.03], ["Al", 2.86, -2.87, -0.03]]}}}, "notes": {"on all the methods": ["Charges from +3 to −3 were calculated, in a supercell of 48 atoms whose images lie 10.0 Å apart. There, at one mean-value k-point, away from Γ, VASP relaxed 58 defect structures with PBEsol, and then, with r²SCAN, the best at each charge that the defect held. A relaxation stops, often at its first step in the second functional, once it is predicted to gain under 4 meV more in the first or 8 meV in the second (16 after its first step), and that gain is counted. One that runs out of steps may have up to 50 meV left. The size correction (after Kumagai and Oba) uses a static permittivity of 11.2. Of the structures in PBEsol, 24 began from random distortions, at charges of +1, 0, −1 and −2. Where PBEsol left other forms near the best there, the lowest few were relaxed in r²SCAN too. That stage found no clearly lower state that is counted.", "Only the nearest neighbours are listed, so longer bonds may be left out.", "Every value leaves out spin–orbit coupling, which in r²SCAN narrows the host's gap by 0.10 eV (5%).", "The host was relaxed with its symmetry kept. On a coarser k-mesh that both codes took, VASP's gap with the supercell's PAW files differs from our DFT code's in HSE06 by +0.001 eV (+0.0%), and in DD-RSH-CAM by +0.015 eV (+0.7%).", "DD-RSH-CAM's share of exact exchange comes from the electronic permittivity in r²SCAN, and wasn't made self-consistent. Fitted to the screening in the random-phase approximation on r²SCAN's bands, its inverse range is 1.19 Å⁻¹.", "The search can still miss a lower structure. In 91 settled defects of a random sample, twelve further random starting structures at each charge that they held lowered the least energy at some Fermi level by over 0.1 eV in 11, in r²SCAN's first supercell. The median of those falls was 0.4 eV (17% of the gap), and the largest 1.9 eV. Counting unstable charges too, 27 of 424 states fell by over 0.1 eV. This record's values include no such further random structures.", "To scale any error here, 0.1 eV is 4.6% of this crystal's gap in HSE06. The tests and other runs of ours that the methods' notes cite mostly used earlier builds of the programs."], "on r²SCAN": ["Aligned by the mean electrostatic potential, HSE06's valence-band top lies 0.21 eV below r²SCAN's, and its conduction-band bottom 0.07 eV above r²SCAN's, whose gap is 1.87 eV with the supercell's settings. Unless it is said below, a deep level stays put while those edges move, so its depth changes by that edge's shift.", "With r²SCAN, VASP also relaxed the states that are stable or nearly so in a larger supercell, of 96 atoms whose images lie 14.2 Å apart, and corrected them likewise. That changed their energies by −0.04 eV at 0, −0.03 eV at −1 and −0.08 eV at −2. One more state was run in that cell, but at a charge of +1, a carrier that was held in the first cell didn't stay localised there by our test, which can be too strict, so its energy is less sure. The results include those changes, while the structures and the relaxation that follows a capture are the first cell's. Any other charge takes the change of the nearest one that was repeated. Counting from the valence-band top, the first cell alone gave (0/−1) at 1.10 eV.", "No positive state was found to be stable in the gap (though the crossing (+1/0) lies only 0.16 eV inside the valence band).", "At a charge of −1, with four unpaired electrons and 95% of the atoms' spin on one Fe, it has 4 As at 2.45 Å, where In had 4 As at 2.61 Å. At a charge of 0, with five unpaired electrons and 87% of the atoms' spin on one Fe, it has 4 As at 2.45 Å, where In had 4 As at 2.61 Å.", "These energies put the crystal 11 meV per atom above its competing phases of other formulas, which is within the functional's error, so it is taken as level with them, which narrows the chemical potentials' range or fixes them.", "At a charge of −1 the defect can capture a hole from the valence-band top, which frees 1.11 eV. The atoms then move, by 0.9 amu^½ Å in mass-weighted distance, and give 0.08 eV to phonons, so the emission peaks at 1.03 eV. Of that relaxation, 0.04 eV is the correction for the cell's size, mostly for the ions' polarisation beyond it. The motion and its forces are only those within the cell. They relax too little within the cell for the phonons' energy to be told from noise, but by a classical estimate the band is 0.16 eV wide at half its height at 300 K. As it came, that energy is 40 meV, for a Huang–Rhys factor of 2.1, which is only for information. The two states' parabolas cross 3.1 eV up, which is the classical barrier to capture without light. Any error in HSE06's gap passes into these energies. This isn't the light of a transition within Fe's own d or f shells, which wasn't calculated. With so little relaxation the barrier can't be told from noise either. In our tests of an earlier version of this method in GaN, emission peaks were 0.15 to 0.9 eV too low, or 4 to 26% of its gap.", "Where Fe has a partly filled d or f shell, its levels are less sure, since r²SCAN misplaces such a shell.", "With the Fermi level at the valence-band top, the formation energy is 2.63 eV at a charge of +3. By these runs that charge is never stable, and in a larger cell the defect may not keep it.", "With the Fermi level less than 0.10 eV below the conduction-band bottom its energy is below zero, so it would form until it had pushed the Fermi level back.", "At a charge of +2, where it isn't stable, the last carriers may be the band's own, which only so small a cell holds near the defect.", "The chemical potentials rest on energies at 0 K in r²SCAN, by our DFT code, of the elements, the host and any competing phases, each relaxed within its symmetry and searched for lower magnetic states in small cells. Those phases were picked from lists of known and predicted crystals by earlier calculations and learned potentials' estimates, so one may have been missed. Unmeasured cells that seem to be only the host with a little of the guest weren't counted.", "The formation energy depends only on the difference between the two chemical potentials, and other pairs may give the same."], "on HSE06": ["Our DFT code then relaxed the perfect cell and six of the defect's structures in HSE06, on the same lattice. The perfect cell's atoms moved by up to 0.01 Å, which gained 0.00 eV, and the defect's structures were given the same moves beforehand. The valence-band top and the gap of 2.15 eV are HSE06's by our DFT code for the crystal's own cell, whose atoms were relaxed likewise, but on a k-mesh and with its symmetry kept. That hardly changed the gap.", "At each structure's end our DFT code searched for a lower electronic state, with the net spin free. The atoms were held in that search, so it can miss a state that is lower only once they have moved. For the states that count it found none more than 0.03 eV lower.", "With r²SCAN, VASP also relaxed the states that are stable or nearly so in a larger supercell, of 96 atoms whose images lie 14.2 Å apart, and corrected them likewise. That changed their energies by −0.04 eV at 0, −0.03 eV at −1 and −0.08 eV at −2. One more state was run in that cell, but at a charge of +1, a carrier that was held in the first cell didn't stay localised there by our test, which can be too strict, so its energy is less sure. HSE06 wasn't run in that cell, and its energies at those charges are given the same changes. Any other charge takes the change of the nearest one that was repeated.", "As the Fermi level rises through the gap, the defect's charge goes from 0 to −1. (0/−1) lies 0.69 eV above the valence-band top and 1.46 eV below the conduction-band bottom. No positive state was found to be stable in the gap (though the crossing (+1/0) lies only 0.41 eV inside the valence band).", "Counting from the valence-band top, the study from r²SCAN's energies, in the same gap, has (0/−1) at 1.11 eV.", "At a charge of −1, with four unpaired electrons and 89% of the atoms' spin on one Fe, it has 4 As at 2.48 Å, where In had 4 As at 2.60 Å. At a charge of 0, with five unpaired electrons and 78% of the atoms' spin on one Fe, it has 4 As at 2.46 Å, where In had 4 As at 2.60 Å.", "In HSE06 some of the charge is in a band at a charge of +3, so that state is left out.", "The defect's own relaxation in HSE06 gained 0.07 eV at +2, 0.03 eV at +1, 0.01 eV at 0, 0.04 eV at −1 and 0.04 eV at −2.", "At a charge of 0 the defect can capture an electron from the conduction-band bottom, which frees 1.46 eV. The atoms then move, by 1.0 amu^½ Å in mass-weighted distance, and give 0.13 eV to phonons, so the emission peaks at 1.33 eV. Of that relaxation, 0.05 eV is the correction for the cell's size, mostly for the ions' polarisation beyond it. The motion and its forces are only those within the cell. By the forces that set off that motion, the phonons' mean energy is 38 meV, and so the Huang–Rhys factor is 3.4. That makes the band 0.16 eV wide at half its height in the cold, and 0.21 eV at 300 K. The two states' parabolas cross 3.4 eV up, which is the classical barrier to capture without light. Any error in HSE06's gap passes into these energies. Stiff modes rule the phonons' mean energy, so the Huang–Rhys factor is a lower bound. This isn't the light of a transition within Fe's own d or f shells, which wasn't calculated. This hybrid's light, as it's calculated here, wasn't checked against measurement.", "Where Fe has a partly filled d or f shell, its levels are less sure, since its starting structures and spins come from semilocal functionals, and a hybrid too can misplace such a shell."], "on DD-RSH-CAM": ["Our DFT code then relaxed the perfect cell and six of the defect's structures in DD-RSH-CAM, on the same lattice. The perfect cell's atoms hardly moved. The valence-band top and the gap of 2.26 eV are DD-RSH-CAM's by our DFT code for the crystal's own cell, whose atoms were relaxed likewise, but on a k-mesh and with its symmetry kept. That hardly changed the gap. DD-RSH-CAM's share of exact exchange falls from 100% at short range to 11% at long range, which is the inverse of the crystal's electronic permittivity, and is half way between at 0.4 Å.", "At each structure's end our DFT code searched for a lower electronic state, with the net spin free. The atoms were held in that search, so it can miss a state that is lower only once they have moved. At a charge of −2 it found a state 0.57 eV lower, with a net moment of 3.0 μB, which isn't counted, since a carrier is in a band or a wide orbital there, which gains too much by exchange with itself in so small a cell.", "With r²SCAN, VASP also relaxed the states that are stable or nearly so in a larger supercell, of 96 atoms whose images lie 14.2 Å apart, and corrected them likewise. That changed their energies by −0.04 eV at 0, −0.03 eV at −1 and −0.08 eV at −2. One more state was run in that cell, but at a charge of +1, a carrier that was held in the first cell didn't stay localised there by our test, which can be too strict, so its energy is less sure. DD-RSH-CAM wasn't run in that cell, and its energies at those charges are given the same changes. Any other charge takes the change of the nearest one that was repeated.", "As the Fermi level rises through the gap, the defect's charge goes from 0 to −1. (0/−1) lies 0.71 eV above the valence-band top and 1.54 eV below the conduction-band bottom. No positive state was found to be stable in the gap.", "Counting from the valence-band top, the study from r²SCAN's energies, in HSE06's gap of 2.2 eV, has (0/−1) at 1.11 eV. That puts (0/−1) 1.04 eV below HSE06's conduction-band bottom.", "At a charge of −1, with four unpaired electrons and 95% of the atoms' spin on one Fe, it has 4 As at 2.52 Å, where In had 4 As at 2.61 Å. At a charge of 0, with five unpaired electrons and 86% of the atoms' spin on one Fe, it has 4 As at 2.49 Å, where In had 4 As at 2.61 Å.", "In DD-RSH-CAM some of the charge is in a band at a charge of +3, +2 and +1, so those are left out.", "The defect's own relaxation in DD-RSH-CAM gained 0.03 eV at 0, 0.10 eV at −1 and 0.07 eV at −2.", "At a charge of 0 the defect can capture an electron from the conduction-band bottom, which frees 1.54 eV. The atoms then move, by 1.2 amu^½ Å in mass-weighted distance, and give 0.14 eV to phonons, so the emission peaks at 1.41 eV. Of that relaxation, 0.05 eV is the correction for the cell's size, mostly for the ions' polarisation beyond it. The motion and its forces are only those within the cell. By the forces that set off that motion, the phonons' mean energy is 39 meV, and so the Huang–Rhys factor is 3.5. That makes the band 0.17 eV wide at half its height in the cold, and 0.22 eV at 300 K. The two states' parabolas cross 3.6 eV up, which is the classical barrier to capture without light. Any error in DD-RSH-CAM's gap passes into these energies. Stiff modes rule the phonons' mean energy, so the Huang–Rhys factor is a lower bound. This isn't the light of a transition within Fe's own d or f shells, which wasn't calculated. This hybrid's light, as it's calculated here, wasn't checked against measurement.", "Where Fe has a partly filled d or f shell, its levels are less sure, since its starting structures and spins come from semilocal functionals, and a hybrid too can misplace such a shell."]}, "run_times": ["HSE06 single point, with a search for lower states, in our DFT code, 2 runs (48 atoms): 164 to 698 s each on 8 vCPUs (AMD EPYC).", "HSE06 relaxation, with a search for lower states, in our DFT code, 7 runs (48 atoms): 103 to 1,238 s each on 8 vCPUs (AMD EPYC, Intel Xeon).", "HSE06 band edges of the host in our DFT code, 2 runs (8 atoms): 9 to 19 s each on 16 vCPUs (AMD EPYC, Intel Xeon).", "HSE06 relaxation of the host's own cell in our DFT code (8 atoms): 13 s on 8 vCPUs (AMD EPYC).", "DD-RSH-CAM single point, with a search for lower states, in our DFT code, 2 runs (48 atoms): 295 to 1,658 s each on 8 vCPUs (AMD EPYC, Intel Xeon).", "DD-RSH-CAM relaxation, with a search for lower states, in our DFT code, 7 runs (48 atoms): 132 to 4,930 s each on 8 vCPUs (AMD EPYC, Intel Xeon).", "DD-RSH-CAM band edges of the host in our DFT code, 2 runs (8 atoms): 11 to 12 s each on 16 vCPUs (AMD EPYC).", "DD-RSH-CAM relaxation of the host's own cell in our DFT code (8 atoms): 19 s on 8 vCPUs (AMD EPYC).", "HSE06 single point of a reference in our DFT code, 2 runs (1 atoms): 20 to 43 s each on 8 vCPUs (AMD EPYC).", "r²SCAN single point, with a search for lower states, in our DFT code, 3 runs (48 atoms): 41 to 159 s each on 8 vCPUs (AMD EPYC, Intel Xeon).", "r²SCAN single point of a reference in our DFT code, 2 runs (1 atoms): 4 to 5 s each on 8 vCPUs (AMD EPYC)."]}